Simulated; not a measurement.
{"title": "Hydrogen abstraction by a radical, on hydroxylated anatase TiO₂(001), with 4.7 terminal OH per nm²: first Ti(NMe₂)₄ binds at O–H and loses NMe₂ as HNMe₂; and in this step the radical O takes a hydrogen from the grafted group's NMe₂", "sort": "hydrogen abstraction by a radical", "process": "Steps of this sort occur in a plasma's half-cycle of atomic layer deposition. These molecules and this surface are one of many combinations that were calculated for comparison, and need not be a working process.", "equation": "O–Ti(NMe₂)₃* + O → O–Ti(NMe₂)₂(NMeCH₂)* + OH", "notation": "A star marks what is bound to the surface. The atoms before a grafted atom count the surface's hydrogens that its ligands have taken, and it may be bonded to more. NMe₂ is dimethylamido.", "surface": "hydroxylated anatase TiO₂(001), with 4.7 terminal OH per nm², carrying the product of O–H* + Ti(NMe₂)₄ → O–Ti(NMe₂)₃* + HNMe₂. Its Ti atom is bonded to one O of the face's own", "molecules": ["Ti(NMe₂)₄, tetrakis(dimethylamido)titanium (TDMAT)", "O, oxygen atom"], "series": [{"series": "on several surfaces: first Ti(NMe₂)₄ binds at X–H and loses NMe₂ as HNMe₂; and in this step the radical O takes a hydrogen from the grafted group's NMe₂", "what_changes": "the surface", "here": "hydroxylated anatase TiO₂(001), with 4.7 terminal OH per nm²"}, {"series": "on hydroxylated anatase TiO₂(001), with 4.7 terminal OH per nm²: first TiL₄ binds at O–H and loses L as HL; and in this step the radical O takes a hydrogen from the grafted group's L", "what_changes": "the ligand L", "here": "NMe₂"}], "method": {"slab": "The slab was cut from the bulk crystal, with 4 trilayers, of which the lowest 2 are held. Split water has opened every third row of its Ti–O–Ti bridges, at places that were sought with the learned potential PET-MAD and ranked in r²SCAN+rVV10. Its back has the same ending, which is held too. The cell has r²SCAN+rVV10's own lattice constants. The spacing of the opened rows is this cell's, and the slab leaves out the real clean face's reconstruction. One OH in six gives no hydrogen bond. For this record DFT relaxed all but the 63 held atoms of the slab's 153 (Ti₃₇C₆H₂₉N₃O₇₈), in a periodic cell of 11.33 by 11.33 Å at 90° (1.28 nm²) that is 30 Å high.", "dft": "Plane-wave PAW DFT in our DFT code, with a cutoff of 540 eV (around which the plane waves fade out), a 2×2 mesh of k-points shifted from Γ by 0.5 and 0.5 of a step, Gaussian smearing of 0.01 eV and a dipole correction. Each gas is one molecule in a box, at the same cutoff. Structures were converged on r²SCAN+rVV10's own forces, to 0.03 eV/Å unless a doubt says otherwise, by our optimiser, in which a learned potential only chooses the next point. Each energy is then a single point with a search for lower electronic states, magnetic ones included. The values in HSE06-D3(BJ), rev-vdW-DF2 and RPBE are such single points on r²SCAN+rVV10's structures, and not those methods' own minima or saddles. RPBE has no dispersion term, so can put a state that dispersion binds, as it does a large adsorbed molecule, far too high.", "search": "The radical was set down by rule at the 2 most open sites, and the path was sought in DFT from there. A wider search, with a learned potential, gave no path that DFT followed without other bonds changing. Another path, or another reaction altogether, may exist.", "zero_point_terms": "They are harmonic, from the vibrations of 6 atoms at and around the reacting bonds, with all the others held. Each is for r²SCAN+rVV10's own states, and needn't suit a method whose value is between others.", "warnings": "The optimiser's points go through the program's interface for dynamics, which can warn of a trajectory's energy whenever the search jumps to an unrelated structure. A real change of electronic state at a given structure shows against its single point, and is then listed as a doubt."}, "known_errors": ["This sort of step hasn't been checked against measurements. Where 17 of our saddles' energies from the gas were set against experiments, mostly for small molecules on silicon and metals, r²SCAN+rVV10 was off by 0.38 eV on average (70% of their mean size), and too low in 16. On the same structures the error was 0.30 eV (55%) in rev-vdW-DF2, 0.28 eV (51%) in RPBE.", "On our structures, mostly of non-metals, VASP's single points repeated 133 of r²SCAN+rVV10's barriers to 0.008 eV on average (1% of their mean size), and 159 reaction energies to 0.012 eV (1%). A finer k-mesh moved such values by under 0.01 eV on average (under 1%), and by 0.17 eV at most.", "Energies are electronic ones, extrapolated to no smearing, with no zero-point, thermal or entropy terms and no spin–orbit coupling. They hold for this slab and coverage, and the slab's size wasn't varied for this case."], "doubts": ["Some of these results are doubtful; see the notes after them."], "reacting_bonds": {"where_the_product's_search_began": "from a CH₃ bonded to one N and one Ti", "bonds_to_form": ["O154–H148"], "bonds_to_break": ["C145–H148"]}, "outcome": "No path for this step was found, so the barrier is unknown. One search ended thus: “It reacted in another way first.” The product is the lowest that a separate search with the potential found, relaxed by DFT.", "values": [{"quantity": "barrier", "definition": "No path was found.", "eV": null}, {"quantity": "reaction energy"}], "notes": ["HSE06-D3(BJ)'s values are less sure, since the program warned of the surface after the step (gap may close).", "rev-vdW-DF2's values are less sure, since the program warned of the surface after the step (unconfirmed state).", "RPBE's values are less sure, since the program warned of the surface after the step (unconfirmed state)."], "states": {"about": "All of these are r²SCAN+rVV10's, unless a key names another method. An atom's number is its place in the cell, and a bonded neighbour is any atom within about 1.3 times the sum of the covalent radii, which at a saddle can be a mere contact. Stiff vibrations are the harmonic ones above 1300 cm⁻¹, of the atoms around the reacting bonds alone. Atoms' moments are Hirshfeld's. A slab's gap and edges are those of the whole thin slab at its k-points, surface states and underside included, so they aren't the material's own. Those points omit Γ, so they can overstate even the slab's gap, and serve only to compare states. Where a molecule has no bound empty level, its LUMO is a state of its box. The dipole is the whole cell's, and is positive where its positive end is on top.", "in_order": [{"state": "the surface before the step", "is": "a minimum", "lengths_Å": {"C145–H148": 1.1}, "stiff_vibrations_per_cm": [1444, 1458, 1501, 2958, 3010, 3052], "bonded_neighbours_Å": {"C145": "H148 1.10, H149 1.10, H150 1.10, N146 1.45", "H148": "C145 1.10"}, "bader_charges_e": {"C145": 0.37, "H148": 0.0}, "gap_eV": {"r²SCAN+rVV10": 1.12, "HSE06-D3(BJ)": 2.07}, "band_edges_from_the_vacuum_eV": {"r²SCAN+rVV10": {"highest_filled": -5.37, "lowest_empty": -4.25}, "HSE06-D3(BJ)": {"highest_filled": -6.0, "lowest_empty": -3.93}}, "dipole_e_Å": 0.47}, {"state": "the arriving gas", "is": "an atom of O", "bonded_neighbours_Å": {"O154": "none"}, "bader_charges_e": {"O154": 0.0}, "moments_muB": {"molecule": 2.0, "O154": 2.0}}, {"state": "the surface after the step", "is": "a minimum", "stiff_vibrations_per_cm": [1485, 1686, 3062, 3178], "bonded_neighbours_Å": {"C145": "H150 1.09, H149 1.09, N146 1.27"}, "bader_charges_e": {"C145": 0.78}, "moments_muB": {"cell": 1.0}, "gap_eV": {"r²SCAN+rVV10": 0.18, "HSE06-D3(BJ)": 0.42}, "band_edges_from_the_vacuum_eV": {"r²SCAN+rVV10": {"highest_filled": -3.3, "lowest_empty": -3.12}, "HSE06-D3(BJ)": {"highest_filled": -3.17, "lowest_empty": -2.75}}, "dipole_e_Å": 1.21, "other_bonds_since_the_reactants": "O112–Ti126 formed"}, {"state": "the leaving gas", "is": "a molecule of HO", "lengths_Å": {"O154–H148": 0.97}, "stiff_vibrations_per_cm": [3714], "bonded_neighbours_Å": {"H148": "O154 0.97", "O154": "H148 0.97"}, "bader_charges_e": {"H148": 0.56, "O154": -0.56}, "moments_muB": {"molecule": 1.0, "O154": 0.96}, "homo_lumo_gap_eV": {"r²SCAN+rVV10": 2.34, "HSE06-D3(BJ)": 4.1}}]}, "structures": {"about": "Positions in Å of the reacting groups and the atoms that hold them, with the vacuum along +z. The slab is periodic in its plane, so two bonded atoms may be printed a cell apart. The minima and saddles are r²SCAN+rVV10's.", "the surface before the step": "C145 9.82 6.24 19.14; N146 8.49 6.60 19.57; H148 9.82 5.25 18.65; H149 10.23 6.95 18.41; H150 10.52 6.18 19.98", "the surface after the step": "C145 4.60 7.93 18.64; N146 5.81 8.32 18.65; H149 3.77 8.63 18.77; H150 4.36 6.87 18.51"}, "notes_on_the_results": {"doubts": ["The prepared surface is metastable. In r²SCAN+rVV10 the step before also gave a product 0.73 eV lower, in which a further proton or ligand had moved.", "The program warned of the electronic state or energy of the surface after the step (unconfirmed state)."]}, "run_times": ["search for the lowest product with the learned potential PET-MAD and D3(BJ), 2 runs (154 to 163 atoms): 765 to 810 s each on 16 vCPUs (AMD EPYC).", "first guesses at the step's saddles with the learned potential PET-MAD and D3(BJ) (163 atoms): 971 s on 16 vCPUs (AMD EPYC).", "relaxations with a learned potential, and not DFT (153 atoms): 48 s on one shared H100.", "checks of the proposed structures with the learned potential PET-MAD and D3(BJ) (163 atoms): 94 s on 8 vCPUs (Intel Xeon).", "r²SCAN+rVV10 relaxation in our DFT code, with the learned potential PET-MAD choosing the steps, 16 runs (126 to 153 atoms): 74 to 5,242 s each on 16 vCPUs (AMD EPYC, Intel Xeon).", "r²SCAN+rVV10 single point in our DFT code, with a search for lower electronic states, 16 runs (126 to 153 atoms): 214 to 1,888 s each on 16 vCPUs (AMD EPYC, AMD EPYC 9755, Intel Xeon, Intel Xeon 6975P-C).", "r²SCAN+rVV10 relaxation of a molecule in our DFT code, with the learned potential PET-MAD choosing the steps (37 atoms): 52 s on 16 vCPUs (AMD EPYC).", "r²SCAN+rVV10 single point of a molecule in our DFT code, with a search for lower electronic states (37 atoms): 44 s on 16 vCPUs (AMD EPYC).", "r²SCAN+rVV10 relaxation of a molecule in our DFT code, with the learned potential PET-MAD choosing the steps, 2 runs (1 to 2 atoms): 26 to 85 s each on 8 vCPUs (AMD EPYC, Intel Xeon).", "r²SCAN+rVV10 single point of a molecule in our DFT code, with a search for lower electronic states, 2 runs (1 to 2 atoms): 25 to 63 s each on 8 vCPUs (AMD EPYC, Intel Xeon).", "r²SCAN+rVV10 search for saddles and their ends in our DFT code, with the learned potential PET-MAD choosing the steps (154 atoms): 50,492 s on 16 vCPUs (AMD EPYC).", "rev-vdW-DF2 single point of a molecule in our DFT code, with a search for lower electronic states, 2 runs (1 to 2 atoms): 21 to 22 s each on 8 vCPUs (AMD EPYC).", "RPBE single point of a molecule in our DFT code, with a search for lower electronic states, 2 runs (1 to 2 atoms): 8 to 10 s each on 8 vCPUs (AMD EPYC).", "HSE06-D3(BJ) single point of a molecule in our DFT code, with a search for lower electronic states, 2 runs (1 to 2 atoms): 9 to 10 s each on 8 vCPUs (AMD EPYC).", "rev-vdW-DF2 single point in our DFT code, with a search for lower electronic states, 4 runs (152 to 153 atoms): 382 to 851 s each on 16 vCPUs (AMD EPYC, Intel Xeon).", "RPBE single point in our DFT code, with a search for lower electronic states, 4 runs (152 to 153 atoms): 179 to 1,616 s each on 16 vCPUs (AMD EPYC, AMD EPYC 9755, Intel Xeon, Intel Xeon 6975P-C).", "HSE06-D3(BJ) single point in our DFT code, with a search for lower electronic states (153 atoms): 39 s on one H200.", "HSE06-D3(BJ) single point in our DFT code, with a search for lower electronic states, 3 runs (152 to 153 atoms): 33 to 38 s each on one H100.", "r²SCAN+rVV10 force constants by finite differences in our DFT code, 4 runs (152 to 153 atoms): 1,135 to 3,476 s each on 16 vCPUs (AMD EPYC, AMD EPYC 9755, Intel Xeon).", "r²SCAN+rVV10 force constants by finite differences in our DFT code, 2 runs (1 to 2 atoms): 32 to 104 s each on 8 vCPUs (AMD EPYC, Intel Xeon).", "search for the step's paths with the learned potential PET-MAD and D3(BJ) (154 atoms): 10,358 s on 16 vCPUs (AMD EPYC)."]}